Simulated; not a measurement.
{"formula": "CeAl", "space_group": "Cmcm", "property": "pair of antisites", "of": {"defect": "Al and Ce on each other's sites", "charge": 0}, "method": {"name": "r²SCAN supercell, relaxed in a fixed cell", "program": "dft", "known_error": "It wasn't checked against measurement; in our tests larger cells changed it by up to 0.52 eV, and may change it by more where the two atoms aren't neighbours or leave their sites."}, "notes": ["An element's sites are numbered in the order in which the structure lists them.", "The remaining notes are on the crystal's structure and ground state.", "r²SCAN leaves the 4f electron of trivalent Ce at the Fermi level, which can make an insulator a metal. A partly filled 4f shell has several states in r²SCAN, and a calculation can end in one that is up to 0.1 eV per atom above the lowest.", "r²SCAN can give a metal moments that are too large, or that the real one lacks, and can choose the wrong order."], "caution": "Some of these results are doubtful; see the notes after them.", "values": {"energy_to_exchange_two_nearby_atoms_eV": null}, "structure": {"cell": {"a": 9.305, "b": 7.648, "c": 5.626}, "sites": [["Ce", "8g", 0.1803, 0.3348, 0.25], ["Al", "4a", 0, 0, 0], ["Al", "4c", 0, 0.6924, 0.25]], "relaxed_in": "r²SCAN", "starting_structure": "a calculated one from the Materials Project"}, "ground_state": {"method": "r²SCAN", "program": "dft", "energy_above_hull_meV_per_atom": 13, "magnetic_order": "ferromagnetic", "kind_of_order_is_decided_in_this_method": false}, "notes_on_the_results": {"notes": ["Those differ slightly, which adds to the error of any difference between the runs, and can by itself fail a check.", "Its energy isn't settled. The supercell's run with both atoms back on their own sites didn't finish, so it isn't known how much the crystal itself gains by distorting. In a supercell of 64 atoms that repeats every 9.3 Å, the calculation gave 1.67 eV for the exchange of Al1–Ce (3.38 Å). The cell's net moment changed by +0.40 μB. A lone swap's energy in this crystal may be very different, so nothing here counts as a value. A learned potential (PET-OMat) gave DFT its first guess.", "The remaining notes are on the crystal's structure and ground state.", "A distortion to a lower symmetry shifts atoms by up to 0.01 Å, which is averaged out in the structure that is given."]}, "run_times": {"this_property": ["The learned potential PET-OMat, relaxations of a supercell with an antisite pair (64 atoms, 20 defect positions): 91 s on 16 vCPUs (AMD EPYC).", "r²SCAN relaxation in a fixed cell, 26 runs (64 atoms, 15 k-points, spin-polarised): from 16 min (6 steps) to 1.9 h (57 steps) on 16 vCPUs (AMD EPYC), summing to 14 h.", "r²SCAN single point, 22 runs (64 atoms, 15 k-points, spin-polarised): 8.7 to 30 min each on 16 vCPUs (AMD EPYC), summing to 5.5 h.", "r²SCAN single point, 6 runs (64 atoms, 100 k-points, spin-polarised): 32 to 52 min each on 32 vCPUs (AMD EPYC), summing to 4.1 h.", "r²SCAN single point, with its SCF unconverged, 3 runs (spin-polarised): from 22 min (32 atoms, 200 k-points) to 38 min (64 atoms, 15 k-points) on 16 vCPUs (AMD EPYC), summing to 97 min.", "r²SCAN single point, with its SCF unconverged, 2 runs (64 atoms, 100 k-points, spin-polarised): 2.2 to 4.1 h each on 32 vCPUs.", "r²SCAN single point, 3 runs (spin-polarised): from 78 min (32 atoms, 200 k-points) to 3.8 h (64 atoms, 15 k-points) on 32 vCPUs, summing to 7.8 h.", "r²SCAN single point (32 atoms, 30 k-points, spin-polarised): 20 min on 16 vCPUs (AMD EPYC).", "r²SCAN single point, out of memory (64 atoms, 100 k-points, spin-polarised): 5 s on 32 vCPUs (AMD EPYC).", "Together these used 921 vCPU-hours.", "Its runs, timed or not, include those on the perfect crystal."]}}